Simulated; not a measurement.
{"formula": "MnCO3", "space_group": "Pnma", "property": "magnetocrystalline anisotropy and orbital moments", "method": {"name": "r²SCAN with spin–orbit coupling, in the projected form, by second variation, without the spins' canting", "program": "dft", "known_error": "On insulators with first-row d³ or high-spin d⁵ ions in our tests, it missed the measured anisotropy by up to 0.35 meV per magnetic atom. On eight of those in the DFT code, second variation missed by up to 0.13 meV, which was half of that crystal's measured value, and gave the wrong sign for one with a tiny anisotropy. r²SCAN has no unique form for spins that can tilt. On 60 random magnets with small cells, in the DFT code but with older PAW data and coarser k-meshes, the spin–orbit part in its multicollinear form, which we trust less, differed from the projected form's by a median of 21%, and had the other sign for 6."}, "notes": ["Spin–orbit coupling is added to the collinear state by second variation. In r²SCAN the spin moments within atomic spheres are Mn ±4.26 μB. This calculation leaves out the U, so its moments and gap differ from the ground state's. Without spin–orbit coupling, and on a rough k-mesh, the gap is about 3.7 eV.", "The anisotropy is for 0 K, and includes the dipolar energy.", "The remaining notes are on the crystal's structure and ground state.", "In our tests on oxides of divalent Mn or Ni, the gap in r²SCAN with a U was mostly too narrow, by up to 1.8 eV.", "r²SCAN+U can choose the wrong magnetic order, or give one to a crystal that really has none."], "caution": "Some of these results are doubtful; see the notes after them.", "values": {"anisotropy_constant_MJ_per_m3": 0.038, "anisotropy_energy_meV_per_magnetic_atom": 0.013, "easy_axis": "c", "hard_axis": "a", "direction_is_clear_of_the_known_error": false}, "structure": {"cell": {"a": 6.133, "b": 7.865, "c": 4.414}, "sites": [["Mn", "4a", 0, 0, 0], ["C", "4c", 0.134, 0.25, 0.4915], ["O", "4c", 0.0456, 0.25, 0.2288], ["O", "8d", 0.1815, 0.1081, 0.6216]], "relaxed_in": "r²SCAN+U (U = 1.7 eV on Mn)", "starting_structure": "a calculated one from the Open Quantum Materials Database"}, "ground_state": {"method": "r²SCAN+U", "program": "dft", "energy_above_hull_meV_per_atom": 32, "magnetic_order": "antiferromagnetic"}, "notes_on_the_results": {"notes": ["In the calculated order, spins are opposed in all of the Mn–Mn pairs at 3.78 Å and in all at 3.93 Å. The real crystal's pattern can be another.", "The easiest direction comes out as c. Spins along b cost 0.0125 meV per magnetic atom more, and along a, the hardest, 0.0450. The barrier between the first two is K = 0.0377 MJ/m³. K is less than semilocal functionals usually miss by in an insulator, so which direction is easier isn't settled.", "In meV per magnetic atom, the energy along b less that along c is made of −0.0096 from spin–orbit coupling in second variation and +0.0221 from the dipolar fields between the atoms (without a sample's shape). Half the change in each element's spin–orbit energy is Mn −0.0099, C −0.0003, O +0.0004. That splits what two elements cause together equally between them, and would add up to the first part if second order were exact.", "Orbital moments projected on orthogonalised (Löwdin) atomic orbitals are all under 0.002 μB.", "The dipolar part is summed over the spin density of the run without spin–orbit coupling. It leaves out each atom's field on itself, taking an atom to be all the points that lie nearest to it. With touching spheres as the atoms, it would be +0.0256 meV per magnetic atom, in place of +0.0221.", "In its projected form, r²SCAN sees the spin density only along the direction that is being tested, so a tilt of the spins away from that direction has no exchange field. Symmetry lets the spins cant when they lie along some of these directions. The projected form leaves out the energy of that canting, which can exceed the whole anisotropy, and reverse its sign. Second variation in the multicollinear form, which includes canting but can also give an ion a false anisotropy, above all one of spin ½, would make the whole energy along b less that along c +0.0004 meV per magnetic atom, in place of +0.0125.", "The finest k-mesh has 432 points, with a smearing of 0.05 eV. The directions are compared by their free energies at that smearing. The PAW data and the cutoff, of 594 eV, are the defaults of the DFT code.", "The remaining notes are on the crystal's structure and ground state.", "The crystal lies 32 meV per atom above another structure of this formula, a measured one (COD 2101387) in space group R-3c."]}, "run_times": {"this_property": ["r²SCAN single point (20 atoms, 54 k-points, spin-polarised): 17 s on 4 vCPUs (Intel Xeon).", "NumPy and SciPy, dipolar sum over the spin density: 12 s on 4 vCPUs (Intel Xeon).", "r²SCAN single point with force-theorem magnetic anisotropy, continued from the converged state, 2 runs (20 atoms, 54 k-points, 432-point k-mesh for the non-self-consistent bands, spin-polarised): 2.6 to 3.2 min each on 4 vCPUs (Intel Xeon).", "Together these used 25 vCPU-minutes."]}}